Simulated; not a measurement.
{"formula": "Hf4CuC2", "space_group": "Cmcm", "property": "relaxed structure and formation energy", "method": {"name": "r²SCAN", "program": "dft", "known_error": "On alloys and other crystals with few anions or none in our tests, it missed measured formation enthalpies by 0.05 eV per atom and volumes by 1.5% on average. Its competing phases and elements may have used any of our builds. Put on one zero, their energies agreed within 0.13 meV per atom in nine of ten, but about one magnetic run in fifty ended in another state."}, "notes": ["A learned potential took the relaxation's first steps, and DFT finished it. No distortion of lower symmetry was looked for, except any that an order of spins or orbitals brings, so the crystal may be unstable against one.", "The values with spin–orbit coupling rest on a further run, with no atom moved. All the others leave it out.", "The hull is built from a list of measured and predicted phases of these elements, in the same method. Most of those were relaxed by a learned potential and then loosely by DFT, which in a few left the potential's cell as it was.", "In our tests the cohesive energies of 22 transition metals missed by 0.4 eV per atom on average, and a compound carries its elements' errors in proportion.", "The states at the Fermi level are averaged over about 0.1 eV.", "A label such as Hf1 counts that element's sites, in the structure's order.", "The formation energy is relative to hcp Hf, fcc Cu and graphite.", "Our list of phases has no other structure of this formula, so none was compared."], "structure": {"cell": {"a": 3.334, "b": 11.046, "c": 11.67}, "sites": [["Hf", "4a", 0, 0, 0], ["Hf", "4c", 0, 0.4327, 0.25], ["Hf", "8f", 0, 0.2643, 0.6099], ["Cu", "4c", 0, 0.1137, 0.25], ["C", "8f", 0, 0.3639, 0.059]], "relaxed_in": "r²SCAN", "before_relaxation": {"source": "a calculated one from the Alexandria database", "space_group": "Cmcm", "cell": {"a": 3.343, "b": 11.082, "c": 11.715}, "sites": [["Hf", "4a", 0, 0, 0], ["Hf", "4c", 0, 0.432, 0.25], ["Hf", "8f", 0, 0.2643, 0.6092], ["Cu", "4c", 0, 0.1133, 0.25], ["C", "8f", 0, 0.3641, 0.0596]]}}, "values": {"formation_energy_eV_per_atom": -0.692, "energy_above_hull_meV_per_atom": 28, "cohesive_energy_eV_per_atom": 7.06, "band_gap_eV": 0.0, "states_at_fermi_level_per_eV_per_atom": 0.4, "unenhanced_sommerfeld_coefficient_mJ_per_K2_per_mol_of_atoms": 0.95, "density_g_per_cm3": 12.39, "volume_Å3_per_atom": 15.35, "magnetic_order": "none", "formation_energy_with_spin_orbit_eV_per_atom": -0.695, "band_gap_with_spin_orbit_eV": 0.0, "states_at_fermi_level_with_spin_orbit_per_eV_per_atom": 0.4, "dimensions_of_bonding": 3, "is_polar": false, "nearest_neighbours_Å": {"Hf–C": 2.26, "Hf–Cu": 2.6}, "neighbours": {"Hf1": "4 C at 2.35 Å, 2 Cu at 3.18 Å and 12 Hf at 3.19 to 3.44 Å", "Hf2": "2 C at 2.35 Å (142° apart), 2 Cu at 2.60 Å and 10 Hf (4 at 3.19, 2 at 3.33 and 4 at 3.44 Å)", "Hf3": "3 C (1 at 2.26 and 2 at 2.27 Å), 2 Cu at 2.70 Å and 10 Hf at 3.08 to 3.35 Å", "Cu": "8 Hf (2 at 2.60, 4 at 2.70 and 2 at 3.18 Å)", "C": "6 Hf (1 at 2.26, 2 at 2.27 and 3 at 2.35 Å) [CHf₆ octahedron, angles 86 to 95°]"}, "shortest_distances_of_other_pairs_Å": {"Cu–Cu": 3.33}, "lowest_mixture_of_other_formulas": [{"formula": "Hf3CuC", "space_group": "Cmcm", "share_of_atoms": 0.584, "formation_energy_eV_per_atom": -0.556, "structure_is_from": "Alexandria"}, {"formula": "Hf6C5", "space_group": "C2/m", "share_of_atoms": 0.371, "formation_energy_eV_per_atom": -1.04, "structure_is_from": "Alexandria"}, {"formula": "Hf7Cu10", "space_group": "Cmce", "share_of_atoms": 0.044, "formation_energy_eV_per_atom": -0.19, "structure_is_from": "the Materials Project"}], "energy_above_that_mixture_meV_per_atom": 28}, "notes_on_the_results": {"notes": ["Through its 4 C, Hf1 shares edges with 4 Hf, and corners with 12 Hf (Hf–C–Hf 93 to 178°). Through its 2 C, Hf2 shares corners with 10 Hf (Hf–C–Hf 87 to 170°). Through its 3 C, Hf3 shares edges with 3 Hf, and corners with 9 Hf (Hf–C–Hf 87 to 178°). That count leaves out Cu.", "No lower state came from starting with parallel spins."]}, "run_times": {"relaxation_and_ground_state": ["The learned potential PET-MAD, first guess at the structure, which DFT may not use (14 atoms): 11 s on 4 vCPUs (Intel Xeon).", "r²SCAN single point, 2 runs (14 atoms): 28 s (225 k-points, light settings) and 31 s (48 k-points, spin-polarised) on 4 vCPUs (Intel Xeon).", "r²SCAN single point, 3 runs (14 atoms): from 19 s to 23 s (both of those: 225 k-points, spin-polarised, light settings) on 16 vCPUs (Intel Xeon), summing to 64 s.", "r²SCAN relaxation (14 atoms, 192 k-points, 5 steps): 16 s on 16 vCPUs (Intel Xeon).", "r²SCAN single point with band energies (14 atoms, 216 k-points, bands at 206 k-points): 28 s on 16 vCPUs (Intel Xeon).", "r²SCAN single point with density of states (14 atoms, 96 k-points, 768-point k-mesh for the density of states): 29 s on 16 vCPUs (Intel Xeon).", "r²SCAN+SOC single point with density of states (14 atoms, 96 k-points, 768-point k-mesh for the density of states): 89 s on 16 vCPUs (Intel Xeon).", "Together these used 65 vCPU-minutes."]}}